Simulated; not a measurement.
{"formula": "Tl3DyAc2Te6", "space_group": "C2/m", "property": "relaxed structure and formation energy", "method": {"name": "r²SCAN+rVV10", "program": "our DFT code", "known_error": "On compounds with a large volume per atom in our tests, it missed measured formation enthalpies by 0.06 eV per atom and volumes by 1.7% on average."}, "notes": ["A learned potential took the relaxation's first steps, and DFT finished it. No distortion of lower symmetry was looked for, except any that an order of spins or orbitals brings, so the crystal may be unstable against one.", "The values with spin–orbit coupling rest on a further run, with no atom moved. All the others leave it out. In our tests on six compounds, our DFT code and VASP differed by 0.01 eV per atom on average in the coupling's effect on the formation energy.", "The hull is built from a list of measured and predicted phases of these elements, in the same method. Most of those were relaxed by a learned potential and then loosely by DFT, which in a few left the potential's cell as it was.", "A label such as Tl1 counts that element's sites, in the structure's order.", "Our list of phases has no other structure of this formula, so none was compared.", "Dy is calculated as trivalent, with its 4f electrons held in the core, so their moment and levels are left out. Its PAW file is pslibrary's, regenerated with an added f projector that was set by agreement with VASP.", "Holding 4f in the core leaves false steps in formation energy from one lanthanide to the next. The energy above the hull mostly cancels these steps. A frozen 4f shell overstates the lanthanides' contraction. In our r²SCAN tests against measured cells, insulators' volumes were typically 2% too large with Pr or Nd and 1 to 2% too small with Dy to Tm, against 0.5% too large with Y, La or Lu.", "Actinium has no stable isotope, so this crystal is radioactive.", "The gap in r²SCAN+rVV10 is typically 20 to 30% too narrow, by our tests.", "With spin–orbit coupling a gap in r²SCAN+rVV10 is usually too narrow, so it needn't be nearer the real one than the gap without.", "Its values with spin–orbit coupling are our DFT code's without it, plus the changes that VASP finds in r²SCAN, since our DFT code can't add it with our PAW files that hold 4f electrons in the core."], "structure": {"cell": {"a": 8.078, "b": 13.965, "c": 8.471, "beta": 108.5}, "sites": [["Tl", "2a", 0, 0, 0], ["Tl", "4g", 0, 0.3288, 0], ["Dy", "2d", 0, 0.5, 0.5], ["Ac", "4h", 0, 0.1659, 0.5], ["Te", "4i", 0.2631, 0, 0.73], ["Te", "8j", 0.2316, 0.343, 0.7245]], "relaxed_in": "r²SCAN+rVV10", "before_relaxation": {"source": "a calculated one from the Alexandria database", "space_group": "C2/m", "cell": {"a": 8.141, "b": 14.079, "c": 8.603, "beta": 108.38}, "sites": [["Tl", "2a", 0, 0, 0], ["Tl", "4g", 0, 0.3302, 0], ["Dy", "2d", 0, 0.5, 0.5], ["Ac", "4h", 0, 0.1661, 0.5], ["Te", "4i", 0.2608, 0, 0.7254], ["Te", "8j", 0.2311, 0.3426, 0.7214]]}}, "values": {"formation_energy_eV_per_atom": -1.287, "energy_above_hull_meV_per_atom": 26, "band_gap_eV": 1.23, "gap_is_direct": false, "least_direct_gap_eV": 1.81, "density_g_per_cm3": 7.31, "volume_Å3_per_atom": 37.76, "magnetic_order_without_4f_moments": "none", "formation_energy_with_spin_orbit_eV_per_atom": -1.242, "band_gap_with_spin_orbit_eV": 1.12, "least_direct_gap_with_spin_orbit_eV": 1.6, "dimensions_of_bonding": 3, "is_polar": false, "nearest_neighbours_Å": {"Dy–Te": 3.11, "Ac–Te": 3.31, "Tl–Te": 3.43}, "neighbours": {"Tl1": "6 Te (4 at 3.43 and 2 at 3.58 Å) [TlTe₆ octahedron, angles 80 to 100°]", "Tl2": "6 Te (2 at 3.43, 2 at 3.44 and 2 at 3.56 Å) [TlTe₆ octahedron, angles 79 to 98°]", "Dy": "6 Te (4 at 3.11 and 2 at 3.13 Å) [DyTe₆ octahedron]", "Ac": "6 Te (4 at 3.31 and 2 at 3.32 Å) [AcTe₆ octahedron, angles 83 to 93°]", "Te1": "1 Dy at 3.13 Å, 2 Ac at 3.32 Å and 3 Tl (2 at 3.44 and 1 at 3.58 Å)", "Te2": "1 Dy at 3.11 Å, 2 Ac at 3.31 Å and 3 Tl (2 at 3.43 and 1 at 3.56 Å)"}, "lowest_mixture_of_other_formulas": [{"formula": "TlAc5Te8", "space_group": "I-4", "share_of_atoms": 0.467, "formation_energy_eV_per_atom": -1.781, "structure_is_by_analogy": true}, {"formula": "TlDyTe2", "space_group": "R-3m", "share_of_atoms": 0.267, "formation_energy_eV_per_atom": -1.236, "structure_is_from": "the Materials Project"}, {"formula": "Tl9DyTe6", "space_group": "I4/m", "share_of_atoms": 0.267, "formation_energy_eV_per_atom": -0.571, "structure_is_by_analogy": true}], "energy_above_that_mixture_meV_per_atom": 26}, "notes_on_the_results": {"notes": ["Through its 6 Te, each Tl shares edges with 6 Tl, 2 Dy and 4 Ac, and corners with 2 Dy and 4 Ac. Through its 6 Te, Dy shares edges with 6 Tl and 6 Ac, and corners with 6 Tl. Through its 6 Te, Ac shares edges with 6 Tl, 3 Dy and 3 Ac, and corners with 6 Tl.", "The formation energy is relative to hcp Tl, hcp Dy (taken without spin, though weak 5d moments would lower that metal by about 20 meV per atom in r²SCAN with 4f frozen), fcc Ac and trigonal Te.", "No moments survive from a start with parallel spins.", "The band gap is indirect, from the zone-boundary point k = (0, 0, 0.5) to the zone-boundary point k = (0.5, 0.5, −0.5). The least direct gap lies at the zone-boundary point k = (0, 0, 0.5). Here k is in the reciprocal axes of the conventional cell.", "In VASP's r²SCAN, the gap with spin–orbit coupling is 1.16 eV, against 1.28 eV without it. Its band edges weren't searched for again with spin–orbit coupling, so its gap with that may be too wide."]}, "run_times": {"relaxation_and_ground_state": ["The learned potential PET-OMat, first guess at the structure, which DFT may not use (12 atoms): 6 s on 4 vCPUs (AMD EPYC).", "Our DFT code, r²SCAN+rVV10 single point (12 atoms, 3×3×3 k-mesh, spin-polarised): 2.8 min on 4 vCPUs (Intel Xeon).", "Our DFT code, r²SCAN+rVV10 relaxation, 2 runs (12 atoms): 70 s (100 k-points, 2 steps) and 84 s (3×3×3 k-mesh, 9 steps) on 16 vCPUs (Intel Xeon).", "Our DFT code, r²SCAN+rVV10 single point with band energies, 3 runs (12 atoms, 3×3×3 k-mesh): from 17 s (bands at 27 k-points) to 47 s (bands at 76 k-points) on 16 vCPUs (Intel Xeon), summing to 94 s."]}}